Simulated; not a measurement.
{"formula": "LiMnAlO4", "space_group": "Imma", "property": "orbital make-up of the electronic states", "method": {"name": "r²SCAN+U (U = 1.7 eV on Mn), with Löwdin's projections of the states", "program": "our DFT code", "known_error": "In our tests on eleven compounds of Cr to Ni, VASP's U, which acts on other orbitals than our DFT code's, gave the d states 1 to 9 points more of the valence edge, in one made the lowest empty state another band's, and moved the d states' centre up by up to 0.4 eV and the anion's p down by up to 0.6 in the five where those were compared, while another choice of orbitals often changes a share by 10 to 60% of itself."}, "notes": ["Our DFT code projects the states on free atoms' orbitals, made orthogonal by Löwdin's method, and our own script averages over energy, so counts and shares are approximate.", "A shell's centre is the mean energy of the middle 80% of its filled states, over all its element's atoms, and its marks are the means around their 10% and 90% points. Its count includes its share of the bonds, so a formally empty shell has one too.", "What a shell has below the lowest energy that is counted, as in the 2s bands of N, O and F, is left out, so its count can be short.", "Energies are from the valence-band top, and states are counted down to −12 eV. A shell may have gaps between its marks, so its centre is a mean and needn't be a level. Weight in a distant band can pull a mark far out, and the centre too.", "The U lowers the filled states of the shell that it acts on and raises the empty ones, so these figures depend on its size.", "The shares of the highest filled and the lowest empty state are means over any states that are degenerate with them. Those within 0.3 eV can differ, since a flatter band nearby can outweigh that state.", "The rest of the states lies in shells that aren't named, such as most elements' outer s, or in no orbital, as between the atoms. Most metals' empty p shells aren't projected on, so their neighbours' counts and shares take in part of that weight.", "The remaining notes are on the crystal's structure and ground state.", "In our tests on oxides, the gap in r²SCAN with a U missed measured ones by 0.5 eV on average, and was about as often too wide as too narrow.", "r²SCAN+U can choose the wrong magnetic order, or give one to a crystal that really has none."], "caution": "The crystal's structure or ground state is in some doubt; see the notes after the results.", "values": {"filled_shells": {"Mn 3d": {"electrons_per_atom": 4.8, "centre_eV": -3.48, "lower_mark_eV": -5.6, "upper_mark_eV": -1.1}, "Al 3p": {"electrons_per_atom": 0.6, "centre_eV": -3.49, "lower_mark_eV": -5.0, "upper_mark_eV": -1.2}, "O 2p": {"electrons_per_atom": 5.1, "centre_eV": -2.32, "lower_mark_eV": -4.8, "upper_mark_eV": -0.4}}, "shares_within_0.3_eV_of_the_valence_band_top_percent": {"O 2p": 91, "Mn 3d": 7, "the rest": 2}, "shares_within_0.3_eV_of_the_conduction_band_bottom_percent": {"Mn 3d": 54, "O 2p": 38, "Al 3p": 1, "the rest": 7}, "shares_of_the_highest_filled_state_percent": {"O 2p": 86, "Mn 3d": 13, "the rest": 2}, "shares_of_the_lowest_empty_state_percent": {"Mn 3d": 56, "O 2p": 34, "Al 3p": 2, "the rest": 9}}, "structure": {"cell": {"a": 5.648, "b": 5.715, "c": 8.053}, "sites": [["Li", "4e", 0, 0.25, 0.6355], ["Mn", "4a", 0, 0, 0], ["Al", "4c", 0.25, 0.25, 0.25], ["O", "8h", 0, 0.0292, 0.2353], ["O", "8i", 0.2253, 0.25, 0.0117]], "relaxed_in": "r²SCAN+U (U = 1.7 eV on Mn)", "starting_structure": "a guess, made by putting other elements into another crystal's structure, and relaxing or resizing it with learned potentials"}, "ground_state": {"method": "r²SCAN+U", "program": "our DFT code", "energy_above_hull_meV_per_atom": 0, "magnetic_order": "antiferromagnetic"}, "notes_on_the_results": {"notes": ["The remaining notes are on the crystal's structure and ground state.", "Learned potentials relaxed some other structures of this formula and put them higher, and DFT didn't calculate them, so one may still be lower."]}, "run_times": {"this_property": ["Our DFT code, r²SCAN+U single point with density of states (28 atoms, 75 k-points, 700-point k-mesh for the density of states, spin-polarised): 89 s on 16 vCPUs (Intel Xeon)."]}}